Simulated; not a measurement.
{"material": "amorphous SiO₂/largely crystalline HfO₂ with an oxide layer of 75% Ac and 25% Pm", "family": "dipole layers between amorphous silica and largely crystalline hafnia", "design": {"dopant": "Ac", "codopant": "Pm", "share": 25}, "added_cations_1e14_per_cm2": {"Ac": 5.44, "Pm": 1.81}, "method": "Learned potentials made this structure. NEP89 quenched the two films, and PET-MAD relaxed them, and then, with every mass set to 25 u, melted the middle of the stack at 5000 K, held it at 3200 K for 4.5 ps, cooled it to 1400 K in 9 ps and then to 100 K, and relaxed it. r²SCAN in our DFT code at 500 eV (PAW, Γ point, dipole correction) then relaxed it for up to 12 steps, towards 0.12 eV/Å. Atoms tagged 0 stayed where the potentials put them, and those tagged 2 moved as one body. The undoped stacks' and crystalline oxides' values were calculated beforehand in our DFT code, with the same PAW files. A threshold shift is the vacuum step of a blank, which is the same stack with a layer of HfO₂, less this stack's. The learned potential is poor for open 4f shells, so it melted La in place of Pm, and only the DFT relaxation tells the two apart. There Pm is trivalent, with its 4f electrons held in the core, so their levels are left out of the gap.", "check_against_measurements": "This method missed its check: for six elements, differences between mean shifts were 0.32 V off, where 0.25 was allowed and predicting no change gives 0.44. That supports a large change's direction, and not its size. The other quantities are unchecked. No measured shift was compared for Ac. No measured shift was compared for Pm.", "limits": "There is no silicon channel, gate metal or fixed charge, and the layer was put at the interface by hand. The potentials have no explicit long-range electrostatics. PET-MAD's energies favour large dipoles more than r²SCAN's do, so it probably exaggerates differences between layers. The slab's free faces can set its gap. The melt's height is fixed by an assumed volume for each oxide, which the added thickness mostly repeats.", "note": "This is one small glass. Its step scatters from glass to glass by 0.6 to 1.2 V, depending on the layer, so only the mean of many is a prediction. A state's shares are as our DFT code divides it among the atoms, and another division would give other shares.", "caution": "Some of these results are doubtful; see the notes after them.", "zero_of_the_shifts": "The blank only adds HfO₂ to HfO₂, which should shift nothing, yet its vacuum step lies 0.26 ± 0.05 V from that of the stack with no layer, for an unknown cause. So the zero of these shifts is unsure by about that much, and those from the blank were mostly more negative than the measured ones.", "threshold_shift_of_all_cells_V": {"mean": -0.536, "standard_error": 0.059, "cells": 127, "mean_from_the_stack_with_no_layer": -0.267}, "r2SCAN": {"vacuum_step_hafnia_less_silica_eV": -0.47, "slab_gap_eV": 3.694, "highest_filled_state_shares": {"O": 0.95, "Si": 0.01, "Hf": 0.03, "Ac": 0.01, "Pm": 0.01}, "lowest_empty_state_shares": {"O": 0.61, "Si": 0.35, "Hf": 0.0, "Ac": 0.03, "Pm": 0.01}, "threshold_shift_V": -1.371, "largest_force_left_eV_per_angstrom": 0.101, "dopants": {"Ac": {"effective_coordination_number": 5.88, "oxygen_bond_angstrom": 2.526, "share_of_its_oxygens_on_Si": 0.58, "share_of_its_oxygens_on_Hf": 0.55}, "Pm": {"effective_coordination_number": 4.96, "oxygen_bond_angstrom": 2.354, "share_of_its_oxygens_on_Si": 0.5, "share_of_its_oxygens_on_Hf": 0.58}}, "Si_O_Si_bridges": 39, "oxygens_on_one_Si": 18, "O_O_bonds": 0}, "structure_from_the_learned_potentials": {"cell_angstrom": [10.5, 10.5, 30.0], "elements": "O Si O Si O O Si Si O Si O Si O O O O Si O O O O Si Si O O O Si O O O O O Si O O O O Si O O O O Si O O Si Si Si O O O Si O O Si O O O O O O Si Si O O O O O Si Si Si Si O Hf O O Hf O O O Hf Hf O O O Hf O Hf O Hf O O Hf O O O O Hf O O O O O Hf Hf O O Hf Hf O O Hf Hf O Hf O O Hf O O O O O O O O Hf O Hf O Hf O O O O O O Hf O O O Hf Hf Hf Ac O Pm O Pm O Ac Ac O Ac O O O Ac Ac O O O O O", "tags": "00111000011111000101011110011001010101110110101111110011011000000000001111222222211212111121222212111111212122222222212111122221112212121111211111111111111111111111", "positions_angstrom": [[10.264, 2.8, 5.47], [2.263, 7.018, 7.015], [9.361, 2.778, 17.151], [0.249, 10.36, 12.138], [10.286, 9.903, 10.616], [3.798, 2.827, 8.26], [10.419, 5.594, 7.51], [8.931, 3.667, 5.979], [3.517, 6.931, 6.012], [8.957, 1.216, 16.934], [4.648, 10.497, 11.887], [3.677, 3.241, 9.828], [5.943, 5.335, 12.294], [7.28, 9.862, 12.796], [2.628, 7.058, 8.595], [5.298, 7.05, 7.836], [6.586, 6.3, 8.428], [6.141, 2.539, 14.239], [7.691, 7.498, 8.493], [7.822, 7.294, 12.678], [1.378, 5.684, 6.832], [6.369, 1.758, 15.627], [8.383, 8.744, 13.362], [9.465, 1.701, 9.605], [10.08, 1.163, 12.672], [4.754, 1.205, 6.318], [3.985, 2.627, 6.655], [9.947, 9.011, 12.826], [3.341, 1.935, 13.362], [5.816, 10.239, 8.289], [1.142, 0.468, 6.1], [3.735, 6.744, 11.05], [9.658, 3.0, 8.54], [5.269, 0.64, 16.116], [2.437, 2.69, 6.107], [1.227, 6.602, 10.852], [10.167, 6.987, 8.287], [6.254, 6.743, 13.03], [2.737, 4.578, 9.845], [7.946, 0.816, 18.139], [7.506, 3.908, 5.193], [1.931, 10.386, 12.171], [5.931, 9.488, 11.884], [3.308, 9.922, 7.41], [2.188, 5.248, 13.643], [5.055, 7.336, 6.248], [3.276, 1.012, 12.077], [7.122, 9.254, 8.862], [6.684, 5.749, 9.925], [5.155, 3.608, 10.422], [6.651, 9.161, 10.424], [2.619, 6.228, 10.035], [1.452, 8.335, 6.507], [1.031, 9.946, 8.507], [10.066, 0.144, 9.176], [3.146, 1.935, 10.702], [5.306, 8.948, 6.025], [8.626, 9.906, 8.667], [5.381, 8.087, 12.553], [5.923, 6.235, 5.383], [10.247, 4.506, 8.692], [1.723, 9.815, 7.085], [6.281, 4.722, 5.954], [6.855, 5.044, 7.443], [4.933, 3.802, 6.026], [8.547, 2.899, 7.362], [9.44, 5.187, 6.289], [0.447, 2.175, 7.955], [0.943, 2.064, 6.386], [4.836, 10.209, 6.983], [0.803, 5.158, 14.553], [6.386, 4.506, 10.956], [3.293, 2.956, 17.272], [2.246, 1.403, 20.652], [0.618, 6.423, 24.744], [0.613, 8.864, 24.805], [9.367, 2.477, 24.383], [2.364, 6.472, 22.785], [4.113, 6.422, 24.742], [2.365, 1.224, 22.801], [2.364, 7.718, 24.374], [2.452, 6.779, 16.878], [9.563, 5.284, 19.026], [9.364, 9.197, 22.992], [7.843, 7.735, 20.379], [5.866, 2.476, 24.383], [5.761, 8.193, 19.093], [6.092, 1.434, 20.746], [10.239, 0.284, 16.767], [2.212, 6.61, 20.708], [5.861, 6.476, 22.784], [0.677, 5.297, 21.214], [0.617, 5.059, 23.267], [2.364, 3.942, 22.986], [7.615, 8.865, 24.807], [0.615, 3.621, 24.802], [4.076, 0.304, 21.143], [9.364, 7.72, 24.376], [5.807, 6.402, 14.503], [8.126, 8.344, 17.52], [3.039, 8.328, 18.153], [5.847, 5.564, 18.95], [2.716, 3.169, 19.953], [9.467, 6.448, 20.609], [4.115, 10.311, 23.283], [2.921, 0.482, 18.858], [9.367, 6.472, 22.788], [9.28, 7.215, 16.164], [7.616, 10.312, 23.286], [5.866, 3.947, 22.988], [7.616, 1.179, 24.76], [2.365, 2.474, 24.383], [0.615, 10.311, 23.284], [9.368, 3.942, 22.984], [7.618, 5.059, 23.265], [0.618, 1.177, 24.76], [4.113, 8.863, 24.804], [9.387, 1.005, 20.681], [4.116, 1.177, 24.759], [5.666, 0.19, 19.1], [0.621, 7.693, 20.213], [4.177, 5.308, 20.956], [0.336, 1.96, 19.702], [5.866, 9.201, 22.996], [7.618, 3.622, 24.798], [5.865, 1.228, 22.801], [5.864, 7.719, 24.374], [4.107, 5.48, 17.016], [7.542, 9.4, 19.074], [5.287, 2.773, 19.349], [4.114, 5.058, 23.266], [2.364, 9.197, 22.992], [7.568, 5.343, 21.124], [9.366, 1.223, 22.802], [0.748, 0.098, 21.236], [7.613, 6.424, 24.738], [10.396, 3.906, 14.164], [4.05, 4.499, 19.014], [3.89, 7.882, 20.894], [7.998, 5.792, 16.525], [4.114, 3.62, 24.799], [6.03, 6.674, 20.649], [4.57, 1.563, 17.799], [4.13, 9.294, 19.561], [3.921, 3.785, 14.818], [6.037, 2.858, 16.812], [0.77, 9.496, 18.374], [0.524, 7.508, 17.132], [2.706, 7.424, 12.955], [7.748, 3.743, 11.265], [8.585, 2.787, 13.333], [7.653, 3.94, 18.524], [7.822, 2.415, 20.537], [9.574, 7.182, 10.421], [2.354, 5.686, 18.885], [3.129, 7.553, 15.24], [7.447, 10.45, 21.112], [5.954, 7.081, 16.753], [0.838, 3.74, 18.188], [1.458, 5.022, 16.077], [8.336, 8.526, 14.923], [7.945, 1.271, 15.57], [10.438, 6.538, 14.527], [9.424, 9.834, 19.622]]}, "structure_after_r2SCAN": {"cell_angstrom": [10.5, 10.5, 30.0], "elements": "O Si O Si O O Si Si O Si O Si O O O O Si O O O O Si Si O O O Si O O O O O Si O O O O Si O O O O Si O O Si Si Si O O O Si O O Si O O O O O O Si Si O O O O O Si Si Si Si O Hf O O Hf O O O Hf Hf O O O Hf O Hf O Hf O O Hf O O O O Hf O O O O O Hf Hf O O Hf Hf O O Hf Hf O Hf O O Hf O O O O O O O O Hf O Hf O Hf O O O O O O Hf O O O Hf Hf Hf Ac O Pm O Pm O Ac Ac O Ac O O O Ac Ac O O O O O", "tags": "00111000011111000101011110011001010101110110101111110011011000000000001111222222211212111121222212111111212122222222212111122221112212121111211111111111111111111111", "positions_angstrom": [[10.264, 2.8, 5.47], [2.263, 7.018, 7.015], [9.968, 2.959, 16.808], [0.404, 10.421, 12.14], [10.394, 9.978, 10.632], [3.798, 2.827, 8.26], [10.419, 5.594, 7.51], [8.931, 3.667, 5.979], [3.517, 6.931, 6.012], [9.57, 1.381, 16.767], [4.73, 10.424, 11.884], [3.804, 3.24, 9.846], [6.044, 5.286, 12.24], [7.376, 9.863, 12.748], [2.628, 7.058, 8.595], [5.298, 7.05, 7.836], [6.586, 6.3, 8.428], [6.641, 2.608, 14.096], [7.691, 7.498, 8.493], [7.996, 7.304, 12.563], [1.378, 5.684, 6.832], [6.899, 1.827, 15.478], [8.5, 8.782, 13.286], [9.464, 1.703, 9.592], [10.356, 1.284, 12.639], [4.754, 1.205, 6.318], [3.985, 2.627, 6.655], [10.046, 9.114, 12.809], [3.619, 1.981, 13.332], [5.816, 10.239, 8.289], [1.142, 0.468, 6.1], [3.9, 6.98, 10.94], [9.658, 3.0, 8.54], [5.774, 0.749, 15.986], [2.437, 2.69, 6.107], [1.381, 6.636, 10.912], [10.167, 6.987, 8.287], [6.463, 6.686, 12.965], [2.967, 4.643, 9.921], [8.705, 1.117, 18.139], [7.506, 3.908, 5.193], [2.086, 10.371, 12.188], [6.022, 9.448, 11.884], [3.308, 9.922, 7.41], [2.707, 5.493, 13.43], [5.055, 7.336, 6.248], [3.43, 1.032, 12.092], [7.141, 9.227, 8.86], [6.642, 5.76, 9.905], [5.336, 3.495, 10.38], [6.688, 9.118, 10.413], [2.758, 6.299, 10.071], [1.452, 8.335, 6.507], [1.031, 9.946, 8.507], [10.079, 0.155, 9.192], [3.254, 1.933, 10.696], [5.306, 8.948, 6.025], [8.652, 9.889, 8.7], [5.55, 8.031, 12.602], [5.923, 6.235, 5.383], [10.247, 4.506, 8.692], [1.723, 9.815, 7.085], [6.281, 4.722, 5.954], [6.855, 5.044, 7.443], [4.933, 3.802, 6.026], [8.547, 2.899, 7.362], [9.44, 5.187, 6.289], [0.447, 2.175, 7.955], [0.943, 2.064, 6.386], [4.836, 10.209, 6.983], [1.323, 5.481, 14.329], [6.523, 4.472, 10.895], [3.914, 3.237, 17.118], [2.848, 1.639, 20.42], [1.242, 6.673, 24.512], [1.237, 9.114, 24.573], [9.991, 2.727, 24.15], [2.988, 6.722, 22.553], [4.737, 6.672, 24.51], [2.989, 1.474, 22.569], [2.988, 7.968, 24.142], [3.007, 7.037, 16.671], [10.18, 5.55, 18.795], [9.988, 9.447, 22.76], [8.458, 7.955, 20.194], [6.49, 2.726, 24.151], [6.38, 8.409, 18.932], [6.71, 1.678, 20.52], [10.806, 0.381, 16.602], [2.844, 6.821, 20.472], [6.485, 6.726, 22.552], [1.29, 5.543, 20.992], [1.241, 5.309, 23.035], [2.988, 4.192, 22.754], [8.239, 9.115, 24.575], [1.239, 3.871, 24.57], [4.697, 0.55, 20.913], [9.988, 7.97, 24.143], [6.24, 6.233, 14.459], [8.742, 8.615, 17.343], [3.656, 8.563, 17.939], [6.466, 5.777, 18.69], [3.314, 3.4, 19.746], [10.117, 6.707, 20.366], [4.739, 10.561, 23.051], [3.484, 0.669, 18.644], [9.991, 6.722, 22.556], [9.859, 7.496, 16.017], [8.24, 10.562, 23.053], [6.49, 4.197, 22.756], [8.24, 1.429, 24.528], [2.989, 2.724, 24.151], [1.239, 10.561, 23.052], [9.992, 4.192, 22.752], [8.242, 5.309, 23.032], [1.242, 1.427, 24.528], [4.737, 9.113, 24.571], [9.993, 1.211, 20.401], [4.74, 1.427, 24.527], [6.29, 0.416, 18.868], [1.275, 7.926, 19.969], [4.799, 5.556, 20.718], [0.956, 2.132, 19.422], [6.49, 9.451, 22.764], [8.242, 3.872, 24.566], [6.489, 1.478, 22.569], [6.488, 7.969, 24.142], [4.664, 5.744, 16.799], [8.173, 9.612, 18.927], [5.876, 2.999, 19.158], [4.738, 5.308, 23.034], [2.988, 9.447, 22.76], [8.193, 5.566, 20.893], [9.99, 1.473, 22.57], [1.359, 0.338, 21.015], [8.237, 6.674, 24.506], [10.766, 4.388, 13.879], [4.656, 4.724, 18.736], [4.452, 8.146, 20.699], [8.663, 6.043, 16.372], [4.738, 3.87, 24.567], [6.662, 6.85, 20.411], [5.122, 1.76, 17.628], [4.74, 9.508, 19.354], [4.485, 4.068, 14.647], [6.642, 2.953, 16.654], [1.4, 9.716, 18.219], [1.112, 7.818, 16.982], [2.94, 7.681, 12.874], [7.976, 3.865, 11.118], [8.996, 3.046, 13.258], [8.272, 4.125, 18.32], [8.429, 2.653, 20.38], [9.727, 7.253, 10.46], [2.956, 5.91, 18.658], [3.666, 7.795, 15.027], [8.06, 10.678, 20.889], [6.529, 7.372, 16.55], [1.433, 3.968, 17.951], [1.977, 5.286, 15.851], [8.461, 8.497, 14.83], [8.463, 1.301, 15.47], [11.145, 6.981, 14.331], [10.073, 9.964, 19.464]]}, "notes_on_the_results": {"known_limit": "Where our DFT code holds a lanthanide's 4f shell in the core, it uses pslibrary's PAW files with an added f projector. That projector was set by agreement with VASP, so a repeat in VASP isn't wholly independent. "}, "run_times": ["melt and quench of 2 cells with the learned potential PET-MAD, 64 runs (164 atoms): 2,032 to 6,404 s each on 4 vCPUs (AMD EPYC, Intel Xeon).", "r²SCAN relaxation in our DFT code, 127 runs (164 atoms): 385 to 2,608 s each on 16 vCPUs (AMD EPYC, Intel Xeon).", "HSE06 single point in our DFT code, 4 runs (164 atoms): 927 to 1,540 s each on 16 vCPUs (AMD EPYC)."]}